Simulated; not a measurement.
{"title": "A matched pair for the selective deposition of HfO₂: Hf(NMe₂)₄, with EtOH as the inhibitor, on W(110) and on HfO₂", "precursor": "Hf(NMe₂)₄ [tetrakis(dimethylamido)hafnium]", "inhibitor": "EtOH [ethanol]", "co-reactant": "H₂O [water]", "series": ["Selective deposition: Hf(NMe₂)₄ [tetrakis(dimethylamido)hafnium], after EtOH [ethanol], on two surfaces. The first is each member in turn, and the second is amorphous HfO₂ with 6.7 OH per nm²", "Selective deposition: Hf(NMe₂)₄ [tetrakis(dimethylamido)hafnium], after each inhibitor, on two surfaces. The first is bare W(110), and the second is amorphous HfO₂ with 6.7 OH per nm²", "Selective deposition: Hf(NMe₂)₄ [tetrakis(dimethylamido)hafnium], after EtOH [ethanol], on two surfaces. The first is bare W(110), and the second is each member in turn"], "method": "Plane-wave PAW DFT, on periodic slabs. Learned potentials quenched any glass and proposed the poses and paths, and r²SCAN+rVV10 refined the lowest, so it gives the structures, bond lengths and charges. The other functionals' energies are single points on those structures, with hybrids only where the slab has a gap. A lower pose or path may exist, and only a few sorts of first reaction were searched. On a layer those were up to three sorts at what is left of the surface, and one attack on the inhibitor.", "known_errors": "Such calculations failed our test of whether they predict a measured selectivity. A kinetic rule, which we fixed beforehand, turned their energies into a call of growth on one surface, on the other, or with no selectivity. It was right for 22 of 50 published cases (44%), where always saying “no selectivity” is right for 25. Of the 25 selective cases it got 6 and had 3 backwards, and it called 9 of the other 25 selective. Where all the functionals agreed it was right for 19 of 38. On 24 further cases it got 11, as does that same guess. This tests the slabs, the energies and that rule together, and says nothing of any one energy's accuracy. The simpler comparisons of rates that are given here weren't tested themselves, and neither they nor the methods' agreement should be read as a forecast of whether or where a film grows. Each surface is one small, ideal patch, which is taken to stay as it is. A rate is that of the most reactive site that was found, however scarce, so a face with few such sites can seem as reactive as one with many. Steps, grain boundaries, dirt, later reactions, the precursor's decomposition in the gas and the growth of nuclei are left out, so a ratio of first steps' rates isn't a film's selectivity. This method's transition states missed our check against measurements: r²SCAN+rVV10 put 18 of 19, mostly of small molecules on silicon and metals, lower against the gas than experiments do, and was off by 0.38 eV on average (76% of their mean size, or 3.7 decades in a rate at 250 °C), and rev-vdW-DF2 by 0.30 eV (59%). A second check judged r²SCAN+rVV10's mean errors by pass marks that we fixed beforehand. Its measurements are mostly of small molecules, and its desorptions mostly of weakly bound ones, near 200 K. The 55 free-energy barriers to desorption from metals were 22% off, mostly too high, which passes, but is no better than guessing one value for all (rev-vdW-DF2 was 30% off, mostly too low, and misses). Without Au and Ag r²SCAN+rVV10's error is 32%, which would miss. The 31 on bare oxides and graphite were 18% off, which passes (rev-vdW-DF2 was 29% off, and misses). The 20 prefactors of desorption were 1.5 decades off, mostly too high, which only just passes, but is no better than guessing one value for all. The 16 free-energy barriers to a first reaction on metals were 26% off, mostly too low, which misses (rev-vdW-DF2 was 26% off, mostly too low, and misses). The 14 free-energy barriers to a layer's decomposition on metals were 51% off, mostly too high, which misses, and is no better than guessing one value for all (rev-vdW-DF2 was 50% off, and misses). The worst was four times too high, in a perfect layer that left its fragments no free site, and 3 more layers gave no value. The 10 chances that a precursor reacts at a collision were 4.2 decades off, too high in 8, which misses, and is no better than guessing one value for all (rev-vdW-DF2 was 4.0 decades off, too high in 8, and misses). About half of those references are our estimates from the dose that saturates a face, whereas the calculation is for its best site. The 12 chances that H₂ or CH₄ reacts at a collision with a metal were 1.6 decades off, too high in 12, which passes (rev-vdW-DF2 was 1.0 decades off, too high in 10, and passes). The 43 full layers' densities were 27% off, which misses. On metals the outcome was right for 42 of 43 molecules that react on heating, and 18 of 27 that leave whole, which misses. Another 5 of its slowest cases hadn't ended. No rate was checked for a precursor of Mo, Ru or Hf, on a native oxide, or for any precursor on a layer.", "definitions": "Energies are electronic ones, in eV, with no zero-point term. A binding energy, a top and a reaction energy count from the surface and the molecule apart, and are negative where they lie lower. A reaction's top is its highest saddle, or what stands in for one, and its products may lie higher still. Its barrier is that top above the whole molecule's bound state, as it's given. No barrier was searched between that state and the gas or a path's start, so the desorption barrier is taken as the binding's size. A reaction's values are those of the site where its path was followed, and its product may lie lower at another. A table of the fastest reaction's rates takes each method's own fastest at each temperature. But on a layer each reaction's way in from the gas was followed too, and gives the top where it's the harder step. A layer's loss counts from the intact layer, with any co-reactant apart. It's that of one of the better-held molecules, so a weaker one may go sooner, and the last ones later. A method that has no value for it is given r²SCAN+rVV10's in the fates. Those and the uptakes are a freshly dosed layer's, before any co-reactant. A star marks what is bound to the surface, and ·H a molecule or ligand that has taken up a hydrogen.", "rates": {"about": "Rates are by transition-state theory, from each named method's energies on r²SCAN+rVV10's structures, with a value for each temperature. The spread is the range of the methods' logarithms. rev-vdW-DF2 and optB88-vdW are close kin, so their agreement shows little. Gases are ideal, with their translation, rigid rotation, symmetry number and spin. Calculated vibrations are r²SCAN+rVV10's harmonic ones, of the whole molecule and of the surface's light atoms that it engages. A small imaginary one counts as real, and any under 50 cm⁻¹ is raised to that. Estimated vibrations come from a rule of ours, which turns a gas's rigid motions into soft vibrations and is fitted to calculated ones, so their prefactors are only typical ones. On 919 calculated states, most of them outside that fit, it misses the free energy's thermal part by 12% on average (about 13-fold in a rate at 280 °C), and by far more with bulky ligands, so it's shifted to match a like calculated state where there is one. For a bulky precursor that is bonded or reacting on an insulator's layer, that shift instead comes from fits of ours to how tightly its structure is held, made on about 4,000 calculated states. With each face left out in turn, they miss those states' thermal part by 5% on average (about threefold in a rate at 250 °C). They're less sure in the most crowded states, and at a top that is no saddle. On a conductor's layer the same fits are used, and are less sure, since they were made on insulators. They're corrected there by half of their mean miss on the clean face, for that precursor or else for others. Every site is taken to cover 0.2 nm², to match the calculated one, to ignore its neighbours and to trap each molecule that strikes it while it's empty. Desorption follows from that by detailed balance. “At once” marks a constant over kT/h, about 10¹³ s⁻¹, where this theory fails and no spread is given. A reaction's rate is how fast an unreacted site is converted for good, if that were its only reaction. A product can fall back until its by-product leaves, or until a further step uses it up, which is assumed to take a second. Only the time that a site spends unreacted is counted, so a rate can exceed that step's. A layer's group that leaves as a molecule counts as lost only once it's in the gas. An H atom that splits off an arriving molecule on a metal is assumed not to return. The rate includes the wait for a molecule, so it can't exceed the collisions, and methods that all reach that limit may still differ on the barrier. Tunnelling, other conformers and a weakly bound molecule's free gliding are left out, so the spread isn't the whole error. These are single steps on an ideal face, and not rates of growth.", "celsius": [150, 250, 350], "pressures_Pa": {"precursor": 10, "inhibitor": 100, "co-reactant": 100}}, "surfaces": {"W(110)": {"is": "bare W(110)", "work_function_eV": {"r²SCAN+rVV10": 4.99}}, "HfO₂": {"is": "amorphous HfO₂ with 6.7 OH per nm²", "note": "This is one patch of 1.2 nm² of one glass, whose sites differ from each other and from other patches'.", "slab's_band_edges_from_the_vacuum_eV": {"r²SCAN+rVV10": {"highest_filled": -5.69, "lowest_empty": -1.4}, "HSE06-D3(BJ)": {"highest_filled": -6.39, "lowest_empty": -1.07}}}}, "precursor_on_the_clean_surfaces": {"W(110)": {"cell": "1.13 nm², 64 atoms before the gas, 3×3 k-points and 510 eV", "whole_molecule": {"held_by": "3 bonds between its Hf and the face's W and 3 bonds between its N and the face's W", "shortest_distances_Å": {"its Hf to the face's W": 2.97, "its N to the face's W": 2.3}, "its_most_stretched_bond": "Hf–N, by 7%", "bader_charge_of_the_bound_molecule_e": -0.37, "binding_energy_eV": {"r²SCAN+rVV10": -4.02, "rev-vdW-DF2": -3.41, "optB88-vdW": -3.36, "spread": "0.66 eV (16%)"}, "vibrations": "calculated", "desorption": {"log10_rate_constant_per_second": {"r²SCAN+rVV10": [-23.7, -14.6, -8.5], "rev-vdW-DF2": [-16.6, -3.6], "optB88-vdW": [-15.9, -8.3, -3.2]}}}, "fastest_reaction_by_r²SCAN+rVV10_at_250_C": {"equation": "Hf(NMe₂)₄ → C₈H₂₃HfN₄* + H*, by C–H scission", "sort": "scission of one of its C–H bonds", "lengths_at_its_top_Å": {"C–H, parting": 1.48}, "bader_charge_of_the_gas's_atoms_at_its_end_e": -1.24, "reaction_energy_eV": {"r²SCAN+rVV10": -4.89, "rev-vdW-DF2": -4.13, "optB88-vdW": -3.96, "spread": "0.93 eV (19%)"}, "vibrations": "calculated"}, "other_reactions": [{"equation": "Hf(NMe₂)₄ → Hf(NMe₂)₃* + NMe₂*", "doubts": ["Some of these results are doubtful; see the notes after them."], "r²SCAN+rVV10": {"reaction_energy_eV": -4.24}, "notes_on_the_results": {"doubts": ["At 250 °C its product mostly falls back.", "One of its bonds parts where no saddle was located, so its saddle is that of another stage."]}}]}, "HfO₂": {"cell": "1.19 nm², 105 atoms before the gas, 1×1 k-points and 540 eV", "doubts": ["Some of these results are doubtful; see the notes after them."], "whole_molecule": {"held_by": "1 bond between its Hf and the face's O, 1 bond between its N and the face's Hf and 1 hydrogen bond between its N and the face's H", "shortest_distances_Å": {"its Hf to the face's O": 2.13, "its N to the face's Hf": 2.33, "its N to the face's H": 1.88}, "its_most_stretched_bond": "Hf–N, by 11%", "bader_charge_of_the_bound_molecule_e": 0.07, "binding_energy_eV": {"r²SCAN+rVV10": -2.19, "rev-vdW-DF2": -1.83, "optB88-vdW": -2.14, "HSE06-D3(BJ)": -2.18, "ωB97M-V": -2.24, "spread": "0.41 eV (19%)"}, "vibrations": "calculated", "desorption": {"log10_rate_constant_per_second": {"r²SCAN+rVV10": [-2.5, 2.2, 5.5], "rev-vdW-DF2": [1.7, 5.7, 8.3], "optB88-vdW": [-1.9, 2.7, 5.9], "HSE06-D3(BJ)": [-2.4, 2.3, 5.5], "ωB97M-V": [-3.2, 1.7, 5.0], "spread": [4.9, 4.0, 3.3]}}}, "fastest_reaction_by_r²SCAN+rVV10_at_250_C": {"equation": "O–H* + Hf(NMe₂)₄ → O–Hf(NMe₂)₃* + HNMe₂", "doubts": ["Some of these results are doubtful; see the notes after them."], "sort": "exchange of its NMe₂ with the face's O–H", "lengths_at_its_top_Å": {"O–H, parting": 1.1, "H–N, forming": 1.5, "Hf–O, forming": 2.56}, "desorption_barrier_of_the_by_product_eV": {"r²SCAN+rVV10": 1.08, "rev-vdW-DF2": 0.94, "optB88-vdW": 1.08, "HSE06-D3(BJ)": 0.92, "ωB97M-V": 1.17, "spread": "0.25 eV (23%)"}, "vibrations": "calculated and estimated", "notes_on_the_results": {"doubts": ["Another proposed path, which might be lower, came to nothing in DFT."]}}, "other_reactions": [{"equation": "Hf(NMe₂)₄ → HfC₈H₂₄N₄(H)*, with what it took from the face in brackets", "no_result": "DFT followed it, but its top, its product or its rate was unsound, so its values are left out. As calculated it wasn't clearly faster than those that are given, though it might be."}, {"equation": "Hf(NMe₂)₄ → Hf(NMe₂)₃* + NMe₂*", "no_result": "DFT followed it, but its top, its product or its rate was unsound, so its values are left out. As calculated it wasn't clearly faster than those that are given, though it might be."}], "notes_on_the_results": {"doubts": ["The face has rearranged under the bound molecule, in that 1 of its Hf–O bonds parted. The binding includes that, and no barrier to it was searched for."]}}}, "inhibitor_on_the_clean_surfaces": {"W(110)": {"cell": "1.13 nm², 64 atoms before the gas, 3×3 k-points and 540 eV", "whole_molecule": {"held_by": "1 bond between its O and the face's W", "shortest_distances_Å": {"its O to the face's W": 2.19}, "bader_charge_of_the_bound_molecule_e": 0.0, "binding_energy_eV": {"r²SCAN+rVV10": -1.14, "rev-vdW-DF2": -0.96, "optB88-vdW": -1.0, "spread": "0.18 eV (16%)"}, "vibrations": "calculated", "desorption": {"log10_prefactor_per_second_at_250_C": 16.3, "log10_rate_constant_per_second": {"r²SCAN+rVV10": [4.0, 6.3, 7.9], "rev-vdW-DF2": [6.1, 8.0, 9.4], "optB88-vdW": [5.6, 7.7]}}}, "fastest_reaction_by_r²SCAN+rVV10_at_250_C": {"equation": "EtOH → OEt* + H*, by O–H scission", "sort": "scission of its O–H bond", "lengths_at_its_top_Å": {"O–H, parting": 1.18}, "bader_charge_of_the_gas's_atoms_at_its_end_e": -1.14, "reaction_energy_eV": {"r²SCAN+rVV10": -2.78, "rev-vdW-DF2": -2.43, "optB88-vdW": -2.44, "spread": "0.35 eV (13%)"}, "vibrations": "calculated", "log10_prefactor_per_second_at_250_C": 12.6}, "other_reactions": [{"equation": "EtOH → C₂H₅O* + H*, by C–H scission", "doubts": ["Some of these results are doubtful; see the notes after them."], "r²SCAN+rVV10": {"reaction_energy_eV": -1.9}, "notes_on_the_results": {"doubts": ["Its reaction energy is that of a lower form of the product, to which no way was calculated."]}}]}, "HfO₂": {"cell": "1.19 nm², 105 atoms before the gas, 1×1 k-points and 540 eV", "whole_molecule": {"held_by": "1 bond between its O and the face's Hf and 1 hydrogen bond between its H and the face's O", "shortest_distances_Å": {"its O to the face's Hf": 2.28, "its H to the face's O": 1.73}, "its_most_stretched_bond": "O–H, by 4%", "bader_charge_of_the_bound_molecule_e": 0.01, "binding_energy_eV": {"r²SCAN+rVV10": -1.2, "rev-vdW-DF2": -1.04, "optB88-vdW": -1.2, "HSE06-D3(BJ)": -1.16, "ωB97M-V": -1.21, "spread": "0.17 eV (14%)"}, "vibrations": "calculated", "desorption": {"log10_prefactor_per_second_at_250_C": 17.5, "log10_rate_constant_per_second": {"r²SCAN+rVV10": [4.4, 7.0, 8.6], "rev-vdW-DF2": [6.4, 8.5, 10.0], "optB88-vdW": [4.5, 7.0, 8.7], "HSE06-D3(BJ)": [4.9, 7.3, 9.0], "ωB97M-V": [4.4, 6.9, 8.6], "spread": [2.0, 1.6, 1.4]}}}, "fastest_reaction_by_r²SCAN+rVV10_at_250_C": {"equation": "OH* + EtOH → OEt* + H₂O", "sort": "condensation of its O–H with the face's O–H group", "lengths_at_its_top_Å": {"O–H, parting": 1.18, "H–O, forming": 1.24, "Hf–O, forming": 2.22}, "reaction_energy_with_the_by_product_in_the_gas_eV": {"r²SCAN+rVV10": -0.07, "rev-vdW-DF2": -0.04, "optB88-vdW": -0.09, "HSE06-D3(BJ)": -0.12, "ωB97M-V": -0.05, "spread": "0.08 eV"}, "desorption_barrier_of_the_by_product_eV": {"r²SCAN+rVV10": 0.97, "rev-vdW-DF2": 0.82, "optB88-vdW": 0.91, "HSE06-D3(BJ)": 0.85, "ωB97M-V": 0.98, "spread": "0.16 eV (16%)"}, "vibrations": "calculated", "log10_prefactor_per_second_at_250_C": 13.0}, "other_reactions": [{"equation": "EtOH → OEt* + H*, by O–H scission", "r²SCAN+rVV10": {"reaction_energy_eV": -1.04}, "notes_on_the_results": {"doubts": ["At 250 °C its product mostly falls back."]}}]}}, "inhibitor_layers": {"W(110)": {"form": "a layer of C₂H₅O from EtOH, held by O–W bonds (EtOH → C₂H₅O* + ½ H₂)", "molecules_in_the_cell": 10, "molecules_per_nm2": 6.7, "height_Å": 4.8, "bonds_to_the_face": {"O–W": {"for_each_molecule": 2.0, "mean_Å": 2.15}}, "share_of_the_face_hidden_from_above": 0.98, "widest_opening_from_above_Å": 0.6, "widest_opening_with_one_missing_Å": 1.3, "energy_of_adding_the_first_eV": {"r²SCAN+rVV10": -1.84, "rev-vdW-DF2": -1.68, "optB88-vdW": -1.75, "spread": "0.16 eV (9%)"}, "loss_by_heat": {"equation": "C₂H₅O* → C₂H₅* + O*", "doubts": ["Some of these results are doubtful; see the notes after them."], "reaction_energy_eV": {"r²SCAN+rVV10": -1.39, "rev-vdW-DF2": -1.13, "optB88-vdW": -1.13, "spread": "0.26 eV (19%)"}, "vibrations": "calculated and estimated", "log10_rate_of_crossing_its_top_per_molecule_per_second": {"r²SCAN+rVV10": [6.3, 7.5], "rev-vdW-DF2": [4.4, 6.1, 7.3], "optB88-vdW": [4.2, 6.0, 7.2]}, "notes_on_the_results": {"doubts": ["In C₂H₅O* → C₂H₅* + O* nothing was followed to the gas. Its products lie where the path ended, which may be far above their lowest places. So the molecule may decompose nearly as fast as it crosses that top.", "A path with a saddle 0.19 eV lower was passed over, for its poorer product or its other stages.", "The layer is crowded, in that its weakest molecule gains 1.1 eV less than a lone one in r²SCAN+rVV10. Any one molecule's loss can relieve that, so a fast loss may only thin the layer."]}}, "loss_by_H₂O": {"equation": "C₂H₅O* + H₂O → EtOH + OH*", "doubts": ["Some of these results are doubtful; see the notes after them."], "reaction_energy_with_the_by_product_in_the_gas_eV": {"r²SCAN+rVV10": -0.55, "rev-vdW-DF2": -0.47, "optB88-vdW": -0.39, "spread": "0.16 eV (29%)"}, "vibrations": "calculated", "log10_rate_per_molecule_per_second": {"r²SCAN+rVV10": [5.8, 5.6], "rev-vdW-DF2": [5.2, 4.6, 4.0], "optB88-vdW": [5.4, 4.2]}, "notes_on_the_results": {"doubts": ["This is of H₂O's binding. The face has rearranged under the bound molecule, in that 1 of its W–O bonds parted. The binding includes that, and no barrier to it was searched for.", "The layer is crowded, in that its weakest molecule gains 1.1 eV less than a lone one in r²SCAN+rVV10. Any one molecule's loss can relieve that, so a fast loss may only thin the layer."]}}}, "HfO₂": {"form": "a layer of C₂H₅O from EtOH, held by O–Hf bonds, in place of some of the face's OH (EtOH + OH* → C₂H₅O* + H₂O)", "molecules_in_the_cell": 7, "molecules_per_nm2": 5.9, "height_Å": 2.4, "bonds_to_the_face": {"O–Hf": {"for_each_molecule": 1.7, "mean_Å": 2.14}}, "share_of_the_face_hidden_from_above": 0.85, "widest_opening_from_above_Å": 3.0, "widest_opening_with_one_missing_Å": 3.3, "face's_protons_left_in_the_cell": {"O–H": 1}, "energy_of_adding_the_first_eV": {"r²SCAN+rVV10": -0.16, "rev-vdW-DF2": -0.15, "optB88-vdW": -0.19, "HSE06-D3(BJ)": -0.18, "ωB97M-V": -0.16, "spread": "0.04 eV (25%)"}, "loss_by_heat": {"equation": "C₂H₅O* + H* → EtOH", "reaction_energy_with_the_by_product_in_the_gas_eV": {"r²SCAN+rVV10": 1.13, "rev-vdW-DF2": 0.88, "optB88-vdW": 1.02, "HSE06-D3(BJ)": 1.08, "ωB97M-V": 1.12, "spread": "0.25 eV (22%)"}, "vibrations": "calculated", "log10_rate_per_molecule_per_second": {"r²SCAN+rVV10": [5.6, 8.0, 9.4], "rev-vdW-DF2": [8.4, 9.7, 10.4], "optB88-vdW": [6.9, 8.9, 10.0], "HSE06-D3(BJ)": [6.2, 8.4], "ωB97M-V": [5.7, 7.9]}, "notes_on_the_results": {"doubts": ["The step C₂H₅O* + H* → EtOH uses up a cell's 1 remaining acidic H, so by itself it can take at most 1 of its 7 molecules, and only thins the layer."]}}, "loss_by_H₂O": {"equation": "C₂H₅O* + H₂O → EtOH + OH*", "reaction_energy_with_the_by_product_in_the_gas_eV": {"r²SCAN+rVV10": 0.16, "rev-vdW-DF2": 0.16, "optB88-vdW": 0.26, "HSE06-D3(BJ)": 0.21, "ωB97M-V": 0.21, "spread": "0.10 eV (62%)"}, "vibrations": "calculated", "log10_rate_per_molecule_per_second": {"r²SCAN+rVV10": [3.8, 5.2, 5.0], "rev-vdW-DF2": [4.8, 4.5, 4.1], "optB88-vdW": [3.3, 4.5, 4.5], "HSE06-D3(BJ)": [4.3, 4.2, 3.9], "ωB97M-V": [3.2, 4.5]}}}}, "precursor_on_a_full_layer": {"W(110)": {"note": "These take the layer as given, though r²SCAN+rVV10 doesn't show it to stay at 150 or 250 or 350 °C.", "cell": "1.48 nm², with 164 atoms in the slab and its layer, 2×2 k-points and a cutoff of 540 eV", "whole_molecule": {"held_by": "no bond or hydrogen bond, going by distances", "shortest_distances_Å": {"its Hf to an inhibitor's H": 3.27}, "height_of_its_Hf_above_the_undisturbed_layer's_highest_heavy_atom_Å": 3.2, "bader_charge_of_the_bound_molecule_e": 0.02, "binding_energy_eV": {"r²SCAN+rVV10": -0.73, "rev-vdW-DF2": -0.61, "optB88-vdW": -0.92, "spread": "0.31 eV (42%)"}, "vibrations": "estimated", "desorption": {"log10_rate_constant_per_second": {"r²SCAN+rVV10": [11.7, "at once", "at once"], "rev-vdW-DF2": ["at once", "at once", "at once"], "optB88-vdW": [9.4, 11.3, 12.5]}}}, "fastest_reaction_by_r²SCAN+rVV10_at_250_C": {"equation": "Hf(NMe₂)₄ → C₈H₂₃HfN₄* + H*, by C–H scission", "doubts": ["Some of these results are doubtful; see the notes after them."], "sort": "scission of one of its C–H bonds", "lengths_at_its_top_Å": {"C–H, parting": 1.79}, "reaction_energy_eV": {"r²SCAN+rVV10": 0.33, "rev-vdW-DF2": 0.55, "optB88-vdW": 0.28, "spread": "0.27 eV (82%)"}, "vibrations": "estimated", "log10_prefactor_per_second_at_250_C": 10.1, "notes_on_the_results": {"doubts": ["Its saddle wasn't followed down to the reactants and the products.", "Its product has a HfC₈H₂₃N₄ with no bond to the face or the layer. Whether that would stay wasn't calculated.", "The search moved inhibitors by up to 1.5 Å across the face, and the energies include that. No barrier to those moves was calculated, so the layer may block more than this shows."]}}, "other_reactions": [{"equation": "Hf(NMe₂)₄ → Hf(NMe₂)₃* + NMe₂*", "doubts": ["Its way in between the inhibitors wasn't followed all the way from the gas, and may have a higher point.", "Some of these results are doubtful; see the notes after them."], "r²SCAN+rVV10": {"reaction_energy_eV": 2.04}, "notes_on_the_results": {"doubts": ["Its product has a HfC₆H₁₈N₃ with no bond to the face or the layer. Whether that would stay wasn't calculated.", "The search moved inhibitors by up to 2.9 Å across the face, and the energies include that. No barrier to those moves was calculated, so the layer may block more than this shows."]}}, {"equation": "[C₂H₅O]* + Hf(NMe₂)₄ → NMe₂* + [C₂H₅O]Hf(NMe₂)₃, where the inhibitor's group is in square brackets", "doubts": ["Some of these results are doubtful; see the notes after them."], "r²SCAN+rVV10": {"reaction_energy_with_the_by_product_in_the_gas_eV": -0.06}, "notes_on_the_results": {"doubts": ["Its saddle wasn't followed down to the reactants and the products.", "The surface without what leaves was built afresh from the undisturbed layer, which gave a lower form than the search's own. No path to that form was searched."]}}]}}, "precursor_on_a_layer_with_one_molecule_missing": {"W(110)": {"note": "These take the layer as given, though r²SCAN+rVV10 doesn't show it to stay at 150 or 250 or 350 °C.", "cell": "1.48 nm², with 156 atoms in the slab and its layer, 2×2 k-points and a cutoff of 540 eV", "whole_molecule": {"held_by": "no bond or hydrogen bond, going by distances", "shortest_distances_Å": {"its N to an inhibitor's H": 2.54}, "height_of_its_Hf_above_the_undisturbed_layer's_highest_heavy_atom_Å": 3.5, "bader_charge_of_the_bound_molecule_e": 0.02, "binding_energy_eV": {"r²SCAN+rVV10": -0.71, "rev-vdW-DF2": -0.57}, "vibrations": "estimated", "desorption": {"log10_rate_constant_per_second": {"r²SCAN+rVV10": [11.9, "at once", "at once"], "rev-vdW-DF2": ["at once", "at once", "at once"], "optB88-vdW": [10.4, 12.1, "at once"]}}}, "fastest_reaction_by_r²SCAN+rVV10_at_250_C": {"equation": "Hf(NMe₂)₄ → C₈H₂₃HfN₄* + H*, by C–H scission", "doubts": ["Some of these results are doubtful; see the notes after them."], "sort": "scission of one of its C–H bonds", "lengths_at_its_top_Å": {"C–H, parting": 1.89}, "reaction_energy_eV": {"r²SCAN+rVV10": 0.48, "optB88-vdW": 0.58}, "vibrations": "estimated", "log10_prefactor_per_second_at_250_C": 10.7, "notes_on_the_results": {"doubts": ["By r²SCAN+rVV10 at 250 °C its H could return within a second, so its rate holds only if that H is carried off.", "The search met a form of the layer that lies 0.21 eV below the one that it was given, and its energies count from that."]}}, "notes_on_the_results": {"doubts": ["The search met a form of the layer that lies 0.21 eV below the one that it was given, and its energies count from that."]}}}, "comparison": {"about": "These are calculated steps on ideal slabs, and no forecast of whether or where a film grows, even where the methods agree. A rule that we built on such steps called 22 of 50 published cases of selective deposition rightly (44%), where always saying “no selectivity” gets 25. What follows comes from the same states as the rates above. The precursor's uptake is how often an empty site gains it for at least a second. Where the bound molecule stays that long, every collision is assumed to count, less any that a calculated saddle before that state turns back. Otherwise it's the collisions times the chance of its likeliest reaction that leaves its central atom there. It has a range where a product can fall back or carry that atom off, or where the whole molecule, if it ignored its neighbours, would fill most sites but leaves within a second, as the further step that uses that state up takes a second or no time. Where r²SCAN+rVV10 has a by-product leave within that second, its calculated exit is the further step, and gives no range. By our own criterion the inhibitor stays where a lone molecule takes the layer's form within 100 s at 100 Pa, and then can't return to the gas within a second. A form that loses an H to a metal, or an acidic one to a bare metallic nitride's N or a metal's adsorbed O (whose hop to the metal is assumed), stays instead unless it's over 0.2 eV uphill in free energy, with that H adsorbed or gone as H₂ at 0.1 Pa, and always where we lack the H's energy. The layer is then taken to be complete, unless heat removes one of its molecules, or takes one over the top of a scission on a metal (other than a β hydrogen's), within a second, which may only thin it, and the precursor then has no rate. Nor has it where a form that wouldn't last crosses such a top, or loses one of two fragments other than H, sooner than it returns to the gas. Otherwise, where no form stays the surface is taken to be clean, though a few molecules may still break there, and where only another form does, whose layer wasn't calculated, the precursor has no rate. A layer is full by our own cut-off on what a further molecule gains, and a missing molecule's site is as it was before the inhibitor came. Further bonds, cross-links and reactions of a molecule's leftover ligands are left out, and only a few sorts of loss were searched. A form that has given off a by-product is assumed not to return, though on a hydroxylated oxide it might, by taking a neighbouring OH's proton.", "the_inhibitor's_fate": {"W(110)": {"r²SCAN+rVV10": ["thins or decomposes", "thins or decomposes", "thins or decomposes"], "rev-vdW-DF2": ["thins or decomposes", "thins or decomposes", "thins or decomposes"], "optB88-vdW": ["thins or decomposes", "thins or decomposes", "thins or decomposes"]}, "HfO₂": {"r²SCAN+rVV10": ["is thinned by heat", "is thinned by heat", "is thinned by heat"], "rev-vdW-DF2": ["is thinned by heat", "is thinned by heat", "is thinned by heat"], "optB88-vdW": ["is thinned by heat", "is thinned by heat", "is thinned by heat"], "HSE06-D3(BJ)": ["is thinned by heat", "is thinned by heat", "is thinned by heat"], "ωB97M-V": ["is thinned by heat", "is thinned by heat", "is thinned by heat"]}}, "log10_of_the_precursor's_uptake_on_W(110)_over_that_on_HfO₂": {"without the inhibitor": {"r²SCAN+rVV10": [0.0, 0.0, 0.0], "rev-vdW-DF2": [0.0, 0.0, 0.2], "optB88-vdW": [0.0, 0.0, 0.0], "spread": [0.0, 0.0, 0.2]}}, "at_250_C": {"the inhibitor": "By r²SCAN+rVV10, on W(110) the inhibitor thins or decomposes, and on HfO₂ it is thinned by heat. On W(110) heat breaks up a better-held molecule of the layer in very roughly 10^-6 s (C₂H₅O* → C₂H₅* + O*, -1.4 eV), though its fragments may rejoin. What that leaves can differ from the calculated gap. On W(110) H₂O removes a better-held molecule of the layer in about 10^-6 s (C₂H₅O* + H₂O → EtOH + OH*, -0.5 eV), which may only thin it, as it's crowded. What that leaves can differ from the calculated gap. On HfO₂ heat removes a better-held molecule of the layer in about 10^-8 s (C₂H₅O* + H* → EtOH, +1.1 eV), but that uses up the acidic H, and so only thins it. What that leaves can differ from the calculated gap. On HfO₂ H₂O removes a better-held molecule of the layer in about 10^-5 s (C₂H₅O* + H₂O → EtOH + OH*, +0.2 eV). What that leaves can differ from the calculated gap.", "without the inhibitor": "By r²SCAN+rVV10, on W(110) the precursor binds by 4.0 eV and stays, and is assumed to be taken up at every collision, which is an upper limit, as any barrier on its way in is left out. On HfO₂ the precursor is taken up by reacting (O–H* + Hf(NMe₂)₄ → O–Hf(NMe₂)₃* + HNMe₂), at about 10^4 s⁻¹. Its calculated uptake is within tenfold on the two by all 3 methods. It's over 1 s⁻¹ on both by all 3 methods."}}, "run_times": {"about": "Measured hours of all the calculations that this pair draws on, most of which other records share. A card is a GPU.", "programs": ["dft", "dft", "PET-MAD-S 1.6.0", "simple-dftd3 1.7"], "r²SCAN+rVV10": {"core_hours": 1930.92}, "rev-vdW-DF2": {"core_hours": 205.68}, "optB88-vdW": {"core_hours": 195.79}, "HSE06-D3(BJ)": {"core_hours": 29.49, "card_hours": 0.28}, "ωB97M-V": {"core_hours": 102.78, "card_hours": 0.59}, "searches, and other runs": {"core_hours": 968.97, "card_hours": 0.39}}}